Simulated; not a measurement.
{"formula": "InAs", "space_group": "F-43m", "property": "a dopant's or impurity's charge states, levels and formation energy", "of": {"defect": "Cd on In's site"}, "series": ["Guests on In's site in InAs (F-43m)", "Cd on In's site in different crystals"], "results": {"r²SCAN+rVV10": {"method": {"name": "r²SCAN+rVV10 supercell at one k-point, searched from several starting structures in PBEsol, corrected for its size, and set against HSE06's band edges, with the energies of the states that are stable or nearly so from a larger supercell of 128 atoms at four k-points", "program": "VASP 6.6.1 for the supercells and the alignment of the band edges, and our DFT code for the host's permittivities, gap in HSE06 and competing phases, with our own scripts for the search, the relaxations and the size correction", "known_error": "As it's run here, 23 levels of single acceptors were 0.20 eV from measured ones on average, or 48% of their mean depth, and mostly too deep. It gave no value for 1 more, which may be the harder ones. For impurities of all sorts it missed our pass mark in Ge, since it lacked over a fifth of the levels and it often mistook the change from one guest to another: 29 levels were 24% of the gap off on average, and mostly too high. The tests of the method as it's run here weren't blind: the calculation, and our rules for which values count, were refined after results on those cases had been seen, though nothing was fitted to them. With earlier builds and no larger supercell, a blind test missed our pass mark on 15 acceptors, whose depths were 0.20 eV from measured ones on average (75% of the mean depth), and mostly too large. Formation energies were checked only for 8 interstitial 3d metals in Si, and were 0.43 eV (16%) from measured ones on average, and mostly too low.", "formation_energies": "They are VASP's, all lowered by 0.01 eV, which is our DFT code's difference from it on single points at a charge of −1, each with its own elements. That is because VASP's PAW files here are lighter."}, "values": {"host_band_gap_in_HSE06_eV": 0.43, "stable_charges": [0, -1], "transition_levels": [{"charges": "0/-1", "rests_on": "a hydrogen-like model with r²SCAN's band mass", "above_valence_band_eV": 0.02, "below_conduction_band_eV": 0.4, "kind": "shallow acceptor"}], "formation_energy_with_fermi_level_at_valence_band_top_eV": {"0": 0.73, "-1": 0.75}, "formation_energy_with_fermi_level_in_mid_gap_eV": 0.54, "growth_for_these_energies": {"favours_the_defect": "most", "chemical_potentials_from_elements_at_0_K_eV": {"Cd": -0.19, "In": -0.62}, "in_equilibrium_with": ["solid CdAs from the Materials Project"]}}, "bader_charges": {"method": "Bader's partition of r²SCAN+rVV10's density in our DFT code, on VASP's structures and spins, in units of e. They are usually much smaller than formal charges.", "by_the_cell's_charge": {"−1": {"guest": 0.55, "atom_that_it_replaces": 0.84, "nearest_neighbours": [{"element": "As", "count": 4, "mean_charge": -0.83, "in_the_perfect_crystal": -0.84}]}}}, "second_code": {"method": "Our DFT code repeated the stable states in r²SCAN+rVV10 as single points on VASP's structures and spins, with its own PAW files and its own energies of the elements. It then searched each for a lower electronic state, with the spin free and the atoms held. The structures, the band edges, any change in a larger supercell and any hydrogen-like estimate are taken from the first calculation, so those aren't checked.", "formation_energy_from_the_elements_in_mid_gap": {"VASP_eV": 0.98, "dft_eV": 0.97, "difference_as_percent": -0.6}, "search_by_charge": {"−1": "It found no state more than 0.05 eV lower."}}}, "HSE06": {"method": {"name": "HSE06 supercell at one k-point, with the atoms relaxed from where r²SCAN+rVV10 left them after a search in PBEsol, and corrected for its size, with r²SCAN+rVV10's changes of energy in a larger supercell of 128 atoms at four k-points", "program": "Our DFT code, after the semilocal runs in VASP 6.6.1, with our own scripts for the search, the relaxations and the size correction", "known_error": "As it's run here, 22 levels of single acceptors were 0.12 eV from measured ones on average, or 29% of their mean depth. It gave no value for 2 more, which may be the harder ones. For impurities of all sorts it missed our pass mark in Ge, since it lacked over a fifth of the levels and it often mistook the change from one guest to another: 30 levels were 24% of the gap off on average, and mostly too high. The tests of the method as it's run here weren't blind: the calculation, and our rules for which values count, were refined after results on those cases had been seen, though nothing was fitted to them."}, "values": {"host_band_gap_eV": 0.43, "stable_charges": [0, -1], "transition_levels": [{"charges": "0/-1", "rests_on": "a hydrogen-like model with r²SCAN's band mass", "above_valence_band_eV": 0.02, "below_conduction_band_eV": 0.4, "kind": "shallow acceptor"}]}}, "DD-RSH-CAM": {"method": {"name": "DD-RSH-CAM supercell at one k-point, with the atoms relaxed from where r²SCAN+rVV10 left them after a search in PBEsol, and corrected for its size, with r²SCAN+rVV10's changes of energy in a larger supercell of 128 atoms at four k-points", "program": "Our DFT code, after the semilocal runs in VASP 6.6.1, with our own scripts for the search, the relaxations and the size correction", "known_error": "As it's run here, 20 levels of single acceptors were 0.53 eV from measured ones on average, or 122% of their mean depth, and mostly too deep. We count that as a miss. It gave no value for 4 more, which may be the harder ones. For impurities of all sorts it missed our pass mark in Ge, since it lacked over a fifth of the levels and it often mistook the change from one guest to another: 30 levels were 23% of the gap off on average, and mostly too high. The tests of the method as it's run here weren't blind: the calculation, and our rules for which values count, were refined after results on those cases had been seen, though nothing was fitted to them."}, "values": {"host_band_gap_eV": 0.53, "stable_charges": [0, -1], "transition_levels": [{"charges": "0/-1", "rests_on": "a hydrogen-like model with r²SCAN's band mass", "above_valence_band_eV": 0.02, "below_conduction_band_eV": 0.51, "kind": "shallow acceptor"}]}}}, "agreement": "The functionals r²SCAN+rVV10, HSE06 and DD-RSH-CAM agree that this defect can turn negative (an acceptor level), and that it is stable at a charge of 0 and −1. A level counts here however deep it is, and needn't dope the crystal. The one level that can be compared is (0/−1): r²SCAN+rVV10, HSE06 and DD-RSH-CAM make it shallow by the same hydrogen-like model, and differ by 1% of the gap. These results aren't independent: the hybrids start from r²SCAN+rVV10's structures and spins, or from each other's, and try no other charge, and r²SCAN+rVV10 takes HSE06's band edges.", "formation_energy_from_the_elements_in_mid_gap": {"about": "The guest comes from its element at 0 K, and any atom that it replaces returns to its own, so no compound limits their chemical potentials. The Fermi level is in the middle of HSE06's gap, and each method has its own lowest charge there. The elements have r²SCAN's structures and magnetic orders in each method, but for weak moments and moves worth under 0.05 eV, and any change that r²SCAN found in a larger supercell is added in each. Unless it's noted otherwise, the r²SCAN and rev-vdW-DF2 values are VASP's, shifted by our DFT code's difference from it on single points in r²SCAN. The HSE06 value comes from the same code and supercells as its levels, with no dispersion forces. The rev-vdW-DF2 value comes from single points in VASP on r²SCAN's structures and spins, at each charge within 0.5 eV of the lowest in r²SCAN. HSE06's and rev-vdW-DF2's formation energies haven't been checked against measurements.", "r²SCAN+rVV10": {"program": "VASP, shifted towards our DFT code", "charge": -1, "energy_eV": 0.97}, "HSE06": {"program": "our DFT code", "charge": -1, "energy_eV": 0.96, "by_charge_with_fermi_level_at_valence_band_top_eV": {"−1": 1.17}}, "rev-vdW-DF2": {"program": "VASP, shifted towards our DFT code", "charge": -1, "energy_eV": 0.81}, "agreement": {"on_the_sign": "they agree", "spread_eV": 0.16, "spread_as_percent_of_the_mean_size": 18}}, "explaining_quantities": {"about": "These are for the first supercell, and the charges that came out stable, except those whose energy is only an estimate. Each functional relaxes from the last one's structure, and stops once it's predicted to gain under 8 meV more (16 in r²SCAN, after its first step), so distances may be a few hundredths of an Å off its own minimum, or still the last one's. One k-point can split bonds that should be equal, by as much as 6% for a soft centre in a narrow gap, and so a splitting of that size doesn't show a real distortion. A guest's move off its site may be false too. Orbitals are Kohn–Sham ones at the supercell's one k-point, which misses the band edges, and count from that functional's own valence-band top with no correction for the cell's charge, so they aren't transition levels. The nearest atoms needn't all be bonded.", "host_band_edges_on_r²SCAN+rVV10's_structure_with_the_mean_potentials_aligned": {"r²SCAN+rVV10": {"valence_band_top_eV": 0.0, "conduction_band_bottom_eV": 0.13}, "HSE06": {"valence_band_top_eV": -0.16, "conduction_band_bottom_eV": 0.26}}, "host_static_permittivity_in_HSE06_principal_values": [14.7, 14.7, 14.7], "r²SCAN+rVV10": {"moments_and_shares": "within VASP's atomic spheres", "nearest_atoms_of_the_replaced_atom_Å": {"As": [2.63, 2.63, 2.64, 2.64]}, "by_charge": {"-1": {"nearest_atoms_Å": {"As": [2.61, 2.62, 2.63, 2.63]}, "guest_off_its_site_Å": 0.0, "largest_move_of_a_host_atom_Å": 0.04, "the_cell's_moment_μB": 0, "highest_filled_orbital": {"eV": 0.01, "percent_on_the_guest": 2}, "lowest_empty_orbital": {"eV": 1.59, "percent_on_the_guest": 0}}}}, "HSE06": {"moments_and_shares": "Hirshfeld's and Voronoi's, in our DFT code", "nearest_atoms_of_the_replaced_atom_Å": {"As": [2.63, 2.63, 2.64, 2.64]}, "by_charge": {"-1": {"no_atom_moved_in_this_functional": true, "nearest_atoms_Å": {"As": [2.61, 2.62, 2.63, 2.63]}, "guest_off_its_site_Å": 0.0, "largest_move_of_a_host_atom_Å": 0.04, "the_cell's_moment_μB": 0, "highest_filled_orbital": {"eV": -0.06, "percent_on_the_guest": 2}, "lowest_empty_orbital": {"eV": 1.99, "percent_on_the_guest": 1}}}}, "DD-RSH-CAM": {"moments_and_shares": "Hirshfeld's and Voronoi's, in our DFT code", "nearest_atoms_of_the_replaced_atom_Å": {"As": [2.63, 2.63, 2.64, 2.64]}, "by_charge": {"-1": {"no_atom_moved_in_this_functional": true, "nearest_atoms_Å": {"As": [2.61, 2.62, 2.63, 2.63]}, "guest_off_its_site_Å": 0.0, "largest_move_of_a_host_atom_Å": 0.04, "the_cell's_moment_μB": 0, "highest_filled_orbital": {"eV": -0.04, "percent_on_the_guest": 2}, "lowest_empty_orbital": {"eV": 2.07, "percent_on_the_guest": 0}}}}}, "structure": {"host": {"relaxed_in": "r²SCAN+rVV10", "relaxed_by": "our DFT code", "cell": {"a": 6.082}, "sites": [["In", "4a", 0, 0, 0], ["As", "4c", 0.25, 0.25, 0.25]], "starting_structure": "a measured one from the Crystallography Open Database"}, "defect_in_r²SCAN+rVV10": {"supercell_vectors_Å": [[9.123, 0.0, -9.123], [0.0, 9.123, -9.123], [9.123, 9.123, 0.0]], "the_16_nearest_atoms_from_the_guest_by_charge_Å": {"-1": [["As", 1.5, 1.51, 1.5], ["As", -1.51, 1.51, -1.51], ["As", -1.52, -1.51, 1.52], ["As", 1.52, -1.51, -1.52], ["In", -3.02, 0.03, -3.02], ["In", 3.02, 0.04, 3.02], ["In", -3.03, -3.02, 0.03], ["In", -0.03, -3.02, 3.03], ["In", 0.04, -3.03, -3.03], ["In", 3.03, -3.02, -0.03], ["In", -0.02, 3.03, -3.03], ["In", 0.02, 3.03, 3.02], ["In", 3.03, 3.03, 0.03], ["In", -3.03, 3.03, -0.03], ["In", 3.04, -0.02, -3.03], ["In", -3.04, -0.02, 3.03]]}}}, "notes": {"on all the methods": ["Charges from +1 to −1 were calculated, in a supercell of 54 atoms whose images lie 12.9 Å apart. There, at one mean-value k-point, away from Γ, VASP relaxed twelve defect structures with PBEsol, and then, with r²SCAN+rVV10, the best at each charge that the defect held. A relaxation stops, often at its first step in the second functional, once it is predicted to gain under 4 meV more in the first or 8 meV in the second (16 after its first step), and that gain is counted. One that runs out of steps may have up to 50 meV left. The size correction (after Kumagai and Oba) uses a static permittivity of 14.7, from our DFT code's perturbation theory with HSE06. Of the structures in PBEsol, 4 began from random distortions, at a charge of −1. Where PBEsol left other forms near the best there, the lowest few were relaxed in r²SCAN+rVV10 too. That stage found no clearly lower state that is counted.", "At a charge of −1, it has 4 As at 2.62 Å, where In had 4 As at 2.63 Å.", "Only the nearest neighbours are listed, so longer bonds may be left out.", "Every value leaves out spin–orbit coupling, which in r²SCAN+rVV10 narrows the host's gap by 0.11 eV (80%).", "The host was relaxed with its symmetry kept. On a coarser k-mesh that both codes took, VASP's gap with the supercell's PAW files differs from our DFT code's in HSE06 by −0.006 eV (−1.5%), and in DD-RSH-CAM by −0.042 eV (−7.8%). The conduction-band bottom is set by our DFT code's gap, so depths below it from VASP's cells would change by as much against VASP's own.", "DD-RSH-CAM's share of exact exchange comes from the electronic permittivity in HSE06, since r²SCAN nearly closes the gap, and wasn't made self-consistent. Fitted to the screening in the random-phase approximation on r²SCAN's bands, its inverse range is 1.17 Å⁻¹.", "Spin–orbit coupling closes the host's gap in r²SCAN, or nearly does, and may invert its bands, so that gap's change may understate how far the edges move.", "The search can still miss a lower structure. In 91 settled defects of a random sample, twelve further random starting structures at each charge that they held lowered the least energy at some Fermi level by over 0.1 eV in 11, in r²SCAN's first supercell. The median of those falls was 0.4 eV (17% of the gap), and the largest 1.9 eV. Counting unstable charges too, 27 of 424 states fell by over 0.1 eV. This record's values include no such further random structures.", "To scale any error here, 0.1 eV is 23% of this crystal's gap in HSE06. The tests and other runs of ours that the methods' notes cite mostly used earlier builds of the programs."], "on r²SCAN+rVV10": ["Aligned by the mean electrostatic potential, HSE06's valence-band top lies 0.16 eV below r²SCAN+rVV10's, and its conduction-band bottom 0.14 eV above r²SCAN+rVV10's, whose gap is 0.13 eV with the supercell's settings. Unless it is said below, a deep level stays put while those edges move, so its depth changes by that edge's shift.", "With r²SCAN+rVV10, VASP also relaxed the states that are stable or nearly so in a larger supercell, of 128 atoms whose images lie 17.2 Å apart, and corrected them likewise. That changed their energies by −0.01 eV at −1. In that cell they and the perfect crystal were last relaxed with four k-points in place of one, which by itself changed their energies by up to 0.01 eV. The results include those changes, while the structures are the first cell's. Any other charge takes the change of the nearest one that was repeated. Counting from the valence-band top, the first cell alone gave (0/−1) shallow, about 0.023 eV from the valence-band top by a hydrogen-like model.", "The level (0/−1) is shallow: no deeper state of its hole was found by a search that began in PBEsol, and a hydrogen-like model with a calculated band mass of 0.37 free-electron masses binds it by roughly 0.023 eV.", "The chemical potentials rest on energies at 0 K in r²SCAN+rVV10, by our DFT code, of the elements, the host and any competing phases, each relaxed within its symmetry and searched for lower magnetic states in small cells. Those phases were picked from lists of known and predicted crystals by earlier calculations and learned potentials' estimates, so one may have been missed. Unmeasured cells that seem to be only the host with a little of the guest weren't counted.", "The formation energy depends only on the difference between the two chemical potentials, and other pairs may give the same."], "on HSE06": ["Our DFT code then relaxed the perfect cell and two of the defect's structures in HSE06, on the same lattice but without dispersion forces. The perfect cell's atoms hardly moved. The valence-band top is the perfect cell's highest level, moved by HSE06's step from its k-point to the true top, and the gap of 0.4 eV is HSE06's by our DFT code.", "At each structure's end our DFT code searched for a lower electronic state, with the net spin free. The atoms were held in that search, so it can miss a state that is lower only once they have moved. For the states that count it found none more than 0.03 eV lower.", "With r²SCAN+rVV10, VASP also relaxed the states that are stable or nearly so in a larger supercell, of 128 atoms whose images lie 17.2 Å apart, and corrected them likewise. That changed their energies by −0.01 eV at −1. In that cell they and the perfect crystal were last relaxed with four k-points in place of one, which by itself changed their energies by up to 0.01 eV. HSE06 wasn't run in that cell, and its energies at those charges are given the same changes. Any other charge takes the change of the nearest one that was repeated.", "As the Fermi level rises through the gap, the defect's charge goes from 0 to −1. (0/−1) is shallow: no deeper state of its hole was found, and a hydrogen-like model with a calculated band mass of 0.37 free-electron masses binds it by roughly 0.023 eV. No positive state was found to be stable in the gap.", "Counting from the valence-band top, the study from r²SCAN+rVV10's energies, in the same gap, has (0/−1) shallow, about 0.023 eV from the valence-band top by a hydrogen-like model.", "In HSE06 some of the charge is in a band at a charge of 0, so that state is left out.", "The defect's own relaxation in HSE06 gained 0.00 eV at −1.", "These further numbers aren't settled. A state at a charge of 0 isn't counted, since some of the charge is in a band. If it is counted, then by HSE06's own states, at 0 and −1, (0/−1) lies 0.13 eV above the valence-band top. The energy of so spread a hole depends on the cell. At its one k-point, the perfect crystal's highest filled level lies 0.16 eV below the valence-band top, and the hole gains up to 0.09 eV by exchange with itself.", "A shallow level's depth isn't the hybrid's own, since the model takes the mass and permittivity that the study in r²SCAN used."], "on DD-RSH-CAM": ["Our DFT code then relaxed the perfect cell and two of the defect's structures in DD-RSH-CAM, on the same lattice but without dispersion forces. The perfect cell's atoms hardly moved. The valence-band top is the perfect cell's highest level, moved by DD-RSH-CAM's step from its k-point to the true top, and the gap of 0.5 eV is DD-RSH-CAM's by our DFT code. DD-RSH-CAM's share of exact exchange falls from 100% at short range to 8% at long range, which is the inverse of the crystal's electronic permittivity, and is half way between at 0.4 Å.", "At each structure's end our DFT code searched for a lower electronic state, with the net spin free. The atoms were held in that search, so it can miss a state that is lower only once they have moved. For the states that count it found none more than 0.03 eV lower.", "With r²SCAN+rVV10, VASP also relaxed the states that are stable or nearly so in a larger supercell, of 128 atoms whose images lie 17.2 Å apart, and corrected them likewise. That changed their energies by −0.01 eV at −1. In that cell they and the perfect crystal were last relaxed with four k-points in place of one, which by itself changed their energies by up to 0.01 eV. DD-RSH-CAM wasn't run in that cell, and its energies at those charges are given the same changes. Any other charge takes the change of the nearest one that was repeated.", "As the Fermi level rises through the gap, the defect's charge goes from 0 to −1. (0/−1) is shallow: no deeper state of its hole was found, and a hydrogen-like model with a calculated band mass of 0.37 free-electron masses binds it by roughly 0.023 eV. No positive state was found to be stable in the gap.", "Counting from the valence-band top, the study from r²SCAN+rVV10's energies, in HSE06's gap of 0.4 eV, has (0/−1) shallow, about 0.023 eV from the valence-band top by a hydrogen-like model.", "In DD-RSH-CAM some of the charge is in a band at a charge of 0, so that state is left out.", "The defect's own relaxation in DD-RSH-CAM gained 0.00 eV at −1.", "These further numbers aren't settled. A state at a charge of 0 isn't counted, since some of the charge is in a band. If it is counted, then by DD-RSH-CAM's own states, at 0 and −1, (0/−1) lies 0.20 eV above the valence-band top. The energy of so spread a hole depends on the cell. At its one k-point, the perfect crystal's highest filled level lies 0.14 eV below the valence-band top, and the hole gains up to 0.14 eV by exchange with itself.", "A shallow level's depth isn't the hybrid's own, since the model takes the mass and permittivity that the study in r²SCAN used."]}, "run_times": ["HSE06 single point, with a search for lower states, in our DFT code (54 atoms): 255 s on 8 vCPUs (AMD EPYC).", "HSE06 relaxation, with a search for lower states, in our DFT code (54 atoms): 146 s on 8 vCPUs (AMD EPYC).", "HSE06 band edges of the host in our DFT code (2 atoms): 5 s on 16 vCPUs (AMD EPYC).", "HSE06 relaxation, with a search for lower states, in our DFT code, 2 runs (54 atoms): 14 to 26 s each on one H200.", "DD-RSH-CAM single point, with a search for lower states, in our DFT code (54 atoms): 230 s on 8 vCPUs (AMD EPYC).", "DD-RSH-CAM relaxation, with a search for lower states, in our DFT code (54 atoms): 110 s on 8 vCPUs (AMD EPYC).", "DD-RSH-CAM band edges of the host in our DFT code (2 atoms): 8 s on 16 vCPUs (AMD EPYC).", "DD-RSH-CAM relaxation, with a search for lower states, in our DFT code, 2 runs (54 atoms): 25 to 26 s each on one H200.", "HSE06 single point of a reference in our DFT code, 2 runs (1 to 2 atoms): 15 to 17 s each on 8 vCPUs (AMD EPYC).", "r²SCAN+rVV10 single point, with a search for lower states, in our DFT code, 2 runs (54 atoms): 44 to 53 s each on 8 vCPUs (AMD EPYC).", "r²SCAN+rVV10 single point of a reference in our DFT code, 2 runs (1 to 2 atoms): 3 to 4 s each on 8 vCPUs (AMD EPYC)."]}